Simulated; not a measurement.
{"formula": "Mg5ZrPd6", "space_group": "Immm", "property": "surface energy and work function", "of": {"face": "(0 0 1)", "termination": "Mg2Pd2, with MgZrPd2 at 2.26 Å beneath it as cut"}, "method": {"name": "r²SCAN on a slab", "program": "dft", "known_error": "In our r²SCAN tests, work functions were 0.2 eV too low on average and up to 0.7 (37 faces of 16 crystals), and five elements' mean surface energies within 21% of measurement; compounds' are untested."}, "notes": ["The surface stress is rough: in our test on one face of a metal, it went from 0.8 to 1.9 N/m with the mesh and the thickness.", "The cut breaks 27.7 Mg–Pd (2.75 to 2.76 Å), 13.8 Mg–Mg (3.19 Å) and 13.8 Pd–Pd (3.23 Å) bonds per nm², for the two new faces together.", "The slab is bare and stoichiometric. A learned potential (PET-OMat) chose its cut and starting positions, from which r²SCAN relaxed it. A reconstruction may have been missed, and no other thickness was tried."], "structure": {"cell": {"a": 4.577, "b": 6.321, "c": 13.556}, "sites": [["Mg", "2a", 0, 0, 0], ["Mg", "4i", 0, 0, 0.3313], ["Mg", "4j", 0.5, 0, 0.1669], ["Zr", "2d", 0.5, 0, 0.5], ["Pd", "4h", 0, 0.2521, 0.5], ["Pd", "8l", 0, 0.2513, 0.1657]], "relaxed_in": "r²SCAN", "starting_structure": "a calculated one from the Alexandria database", "slab": {"atoms": 24, "thickness_A": 13.6, "surface_cell": {"a": 4.58, "b": 6.32, "gamma": 90.0}}}, "values": {"surface_energy_J_per_m2": 1.11, "work_function_eV": 4.06, "tensile_surface_stress_averaged_over_directions_N_per_m": 1.2, "outer_atoms_move_out_from_slab_middle_A": {"Pd": -0.14, "Mg": 0.07}}, "ground_state": {"method": "r²SCAN", "program": "dft", "energy_above_hull_meV_per_atom": 2, "magnetic_order": "none"}, "run_times": {"this_property": ["The learned potential PET-OMat, first guess at the structure, which DFT may not use (12 atoms): 7 s on 4 vCPUs (AMD EPYC).", "The learned potential PET-OMat, screening and relaxations of candidate slabs, 3 runs (at most 112 atoms): from 28 s (1 face) to 4.4 min (15 faces) on 16 vCPUs, summing to 5.9 min.", "r²SCAN relaxation in a fixed cell, 4 runs (cell with vacuum): from 18 s (24 atoms, 48 k-points, 5 steps) to 1.7 min (48 atoms, 20 k-points, 4 steps) on 16 vCPUs, summing to 3.5 min.", "r²SCAN single point, 8 runs: from 23 s (24 atoms, 108 k-points, cell with vacuum) to 1.7 min (12 atoms, 1,044 k-points) on 16 vCPUs, summing to 6.3 min.", "Together these used 4.2 vCPU-hours.", "These runs were for 4 cuts of its faces together."]}}